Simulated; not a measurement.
{"formula": "LiNiGa", "space_group": "P6_3/mmc", "property": "Bader charges", "method": {"name": "r²SCAN, with Bader's analysis of the density", "program": "our DFT code", "known_error": "In our tests on over 100 crystals, our DFT code's and VASP's mean charges of an element differed by 0.01 e in the median, and by about 0.3 e at most, in perchlorates, where our DFT code's match a calculation with all the electrons."}, "notes": ["A Bader charge is not an oxidation state: in a salt it's usually smaller, and in an alloy it also counts how the atoms share the space.", "Our own script averages the atoms' charges, and gives any maximum of the density on a bond between two like atoms of a non-metal or metalloid to those atoms.", "Electrons between the atoms, as in an electride, count as an atom's unless the density has a maximum there."], "caution": "The crystal's structure or ground state is in some doubt; see the notes after the results.", "structure": {"cell": {"a": 4.195, "c": 4.913}, "sites": [["Li", "2a", 0, 0, 0], ["Ni", "2c", "1/3", "2/3", 0.25], ["Ga", "2d", "1/3", "2/3", 0.75]], "relaxed_in": "r²SCAN", "starting_structure": "a calculated one from the Alexandria database"}, "values": {"mean_charges_e": {"Li": 0.84, "Ni": -0.65, "Ga": -0.19}, "mean_basin_volumes_Å3": {"Li": 3.2, "Ni": 16.8, "Ga": 17.5}}, "ground_state": {"method": "r²SCAN", "program": "our DFT code", "energy_above_hull_meV_per_atom": 44, "magnetic_order": "none"}, "notes_on_the_results": {"notes": ["The remaining notes are on the crystal's structure and ground state.", "Another structure of this formula, one built by analogy with a form of LiMgNi₂Ga₂, in space group P-3m1, lies 38 meV per atom below the crystal."]}, "run_times": {"this_property": ["Our DFT code, r²SCAN single point with Bader charges (6 atoms, 1,440 k-points): 6 s on 4 vCPUs (AMD EPYC)."]}}